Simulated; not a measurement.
{"step": "Al(CH3)ClI* → Al(CH3)Cl* + I*", "face": "θ-CuAl₂(001)", "about": "Part of a network of reactions for the thermal atomic layer deposition of CuAl2 on itself. The slab was cut from the crystal at rev-vdW-DF2's lattice (a = 6.044, c = 4.870 Å), and is 7.1 Å thick, with its lowest 55% of atoms held and Al outermost. In rev-vdW-DF2 it had the lowest surface energy of 29 endings of 9 low-index faces that aren't polar, each in its smallest cell, at chemical potentials midway between those of the film's equilibria with its two neighbouring solids. In rev-vdW-DF2's tests of this slab with Cl, CO and an adatom, a finer k-mesh than the energies' moved an energy of adsorption by up to 0.07 eV (5.8%), a wider cell (where the site was the same) by 0.02 eV (1.8%), and more held layers by 0.10 eV (8.0%), where the percentages are of those energies' mean size. The film is taken to be this form of the crystal, though it may grow in another, or be amorphous.", "method": "Plane-wave PAW DFT in our DFT code. rev-vdW-DF2 made the structures and vibrations, from starts that learned potentials proposed, and r²SCAN+rVV10, optB88-vdW and RPBE are single points on those structures. optB88-vdW is close kin to rev-vdW-DF2, so their agreement shows little, and RPBE has no dispersion, so it binds large fragments too weakly. A star marks what is adsorbed. Each fragment is alone in its cell on a clean face, where a film that grows is crowded and rough. Energies are electronic, with no zero-point energy unless they say so. The slab is Al64Cu24, with its lowest 48 atoms held, in a cell of 1.46 nm² by 25 Å, with a dipole correction. Its k-mesh is 3×3 for structures and 3×3 for energies, which are extrapolated from a Gaussian smearing of 0.2 eV. Each energy had a search for lower electronic states. rev-vdW-DF2's also tested for a magnet, and the other methods have spin only where it found one. Wavenumbers are with the slab held still, so by the reduced mass the stretch of a bond to one of its atoms is too low, by up to about half where that atom is much the lighter. Reactants and products are each at their lowest found, and apart, from runs that aren't among those timed here. Free molecules and solids were relaxed in rev-vdW-DF2 too, in cells and meshes of their own, and each method has one cutoff for them and the slab. Atoms count as bonded within 1.22 times the sum of their covalent radii plus 0.1 Å, and hollows of different stacking aren't told apart.", "search": "The learned potential PET-MAD began 18 scans and 40 guesses with the bonds half made, and refined the lowest, which it also tried at 24 other places. Another learned potential climbed from 32 copies of the lowest tops. DFT tried 3 of the lowest paths, and a lower one may exist. Moves between sites and conformers are taken to be faster than the step. One calculator jumped between all these structures, which is the likely cause of any warning on its trajectory's energy.", "known_errors": ["Against 15 barriers of small molecules on Ru, Rh, Ir and NiAl, derived from measurements (three are those of functionals that match molecular beams, one of them RPBE), the mean absolute error was 0.41 eV (46% of the mean size) in rev-vdW-DF2, 0.50 (55%) in r²SCAN+rVV10, 0.35 (39%) in optB88-vdW and 0.16 (18%) in RPBE. On average rev-vdW-DF2 put the 7 from the gas 0.56 eV (77%) too low, the 5 splittings on the surface 0.29 eV (31%) too low and the 3 recombinations 0.28 eV (22%) too high. In rev-vdW-DF2, 29 differences between them of over 0.2 eV (0.87 on average) were 58% off, and 86% had the right sign. So rev-vdW-DF2 missed our pass mark (0.2 eV and 25%, with differences under 50% off and 85% right in sign). RPBE met it. Trends between faces are barely tested. No measured case had a halogen, a precursor or a large ligand, or was on Mo or a silicide.", "In all 26 whole reactions that were checked against tabulated enthalpies (of metal halides, carbonyls and RuO₄), all four methods put the way from the gaseous precursor to the film too far uphill, by a mean 1.6 to 1.9 eV a molecule (47% to 57% of the mean size). Their spread doesn't show this error, and how it's shared among the steps is unknown.", "A random 162 steps were searched again on PET-MAD alone, about three times as hard and from another seed. In rev-vdW-DF2 its top was over 0.1 eV lower (about 14% of a typical barrier) in 24, and that much higher in 11. Only 10 of the lower ones were converged saddles that lead to the products, and those were at most 0.5 eV lower.", "As a test of the program alone, VASP made r²SCAN+rVV10 single points on the same structures for 1099 steps of smaller fragments without spin. Its barriers differed from our DFT code's by a mean 0.004 eV (0.6% of their mean size), and by at most 0.03."], "outcome": "The top is a saddle that was converged on DFT's forces, with a negative curvature along its mode. DFT relaxations from its two sides gave the structures before and after it. Those could stop at 0.05 eV/Å, so either may be a shelf and no true minimum.", "top_above_the_reactants_eV": {"rev-vdW-DF2": 0.19, "r²SCAN+rVV10": 0.21, "optB88-vdW": 0.2, "RPBE": 0.19, "range": "0.02 eV, 10% of their mean size (0.02 eV without RPBE)"}, "top_above_the_free_molecule_eV": {"rev-vdW-DF2": -1.63, "r²SCAN+rVV10": -1.58, "optB88-vdW": -1.71, "RPBE": -0.86, "range": "0.85 eV, 59% of their mean size (0.13 eV without RPBE)", "signs": "agree"}, "reaction_energy_eV": {"rev-vdW-DF2": 0.06, "r²SCAN+rVV10": -0.09, "optB88-vdW": 0.07, "RPBE": 0.07, "range": "0.16 eV, of values near zero (0.16 eV without RPBE)", "signs": "differ"}, "rates": {"about": "By transition-state theory, at kT/h over the highest in free energy of the top and the two sides, with no tunnelling, diffusion or count of equivalent paths. Where two fragments meet, a constant is per site, and is to be multiplied by both coverages. The adsorbate's atoms vibrate harmonically on a rigid slab, with imaginary modes and those under 50 cm⁻¹ raised to that, which understates the entropy of what is loosely bound.", "°C": [200, 300, 400], "forward": {"rev-vdW-DF2_zero_point_change_to_the_top_eV": -0.02, "rev-vdW-DF2_prefactor_over_the_top_at_300_°C_per_s": "5.4e+12", "log10_rate_constant_per_s": {"rev-vdW-DF2": [10.9, 11.2, 11.5], "r²SCAN+rVV10": [10.6, 11.0, 11.3], "optB88-vdW": [10.8, 11.1, 11.4], "RPBE": [10.8, 11.2, 11.4], "range": [0.3, 0.2, 0.2], "range_without_RPBE": [0.3, 0.2, 0.2]}}, "backward": {"rev-vdW-DF2_zero_point_change_to_the_top_eV": -0.01, "rev-vdW-DF2_prefactor_over_the_top_at_300_°C_per_s": "3.6e+12", "log10_rate_constant_per_s": {"rev-vdW-DF2": [11.3, 11.5, 11.7], "r²SCAN+rVV10": [9.4, 10.0, 10.4], "optB88-vdW": [11.3, 11.5, 11.7], "RPBE": [11.4, 11.6, 11.7], "range": [2.0, 1.6, 1.3], "range_without_RPBE": [1.9, 1.5, 1.3]}}, "from_the_gas": {"about": "Of an ideal gas that is trapped at every collision, and then either leaves or takes this step, on 15 sites a nm².", "collisions_per_site_and_s_at_10_Pa": [5600.0, 5100.0, 4700.0], "log10_chance_per_collision": {"rev-vdW-DF2": [0.0, 0.0, 0.0], "r²SCAN+rVV10": [0.0, 0.0, 0.0], "optB88-vdW": [0.0, 0.0, 0.0], "RPBE": [0.0, 0.0, 0.0], "range": [0.0, 0.0, 0.0], "range_without_RPBE": [0.0, 0.0, 0.0]}}}, "in_rev-vdW-DF2": {"apart": {"Al(CH3)ClI*": "Al to 1 Al; Cl to 1 Al; I to 1 Al", "Al(CH3)Cl*": "Al to 2 Al; Cl to 1 Al", "I*": "I to 2 Al"}, "along_the_path": {"before": {"eV_against_the_top_on_the_structures_mesh": -0.19, "parting_Al1–I7_Å": 2.76, "bonded": "Al to 1 Al; Cl to 1 Al; I to 1 Al"}, "top": {"eV_against_the_top_on_the_structures_mesh": 0.0, "parting_Al1–I7_Å": 3.62, "bonded": "Al to 3 Al; Cl to 1 Al; I to 1 Al"}, "after": {"eV_against_the_top_on_the_structures_mesh": 0.0, "parting_Al1–I7_Å": 3.93, "bonded": "Al to 3 Al; Cl to 1 Al; I to 1 Al"}}, "at_the_top": {"bonds_to_the_slab_Å": {"Al1–Al(s)": [2.57, 2.93, 2.99], "Cl6–Al(s)": [2.39], "I7–Al(s)": [2.65]}, "own_bonds_Å": {"Al1–C2": 1.96, "C2–H3": 1.1, "C2–H4": 1.1, "C2–H5": 1.1, "Al1–Cl6": 2.33}, "bader_charge_e": -1.23, "bader_charges_e": {"Al1": 1.06, "C2": -0.72, "H3": 0.0, "H4": 0.01, "H5": 0.01, "Cl6": -0.89, "I7": -0.7}, "work_function_eV": {"clean": 4.06, "with_it": 4.44}, "largest_move_of_a_slab_atom_Å": 0.39, "wavenumbers_cm-1": "25i 28 42 61 76 87 93 111 117 170 206 316 612 622 656 1165 1393 1396 2933 3011 3017", "structure_Å": "Al1 0.00 0.00 2.32; C2 0.84 0.60 3.98; H3 1.28 1.61 3.86; H4 0.09 0.65 4.78; H5 1.64 -0.09 4.30; Cl6 -0.47 -2.27 2.55; I7 -3.55 0.35 2.92; Al(s) -1.05 1.01 0.20; Al(s) -0.14 -2.10 0.19; Al(s) 1.79 -0.17 0.00; Al(s) -4.03 0.03 0.33"}}, "notes": ["No barrier was sought between the gas and its adsorbed state."], "run_times": ["a search for a fragment's poses with the learned potential PET-MAD (95 atoms): 485 s on 16 vCPUs (AMD EPYC).", "a search for a step's saddles with the learned potential PET-MAD (95 atoms): 719 s on 16 vCPUs (AMD EPYC).", "rev-vdW-DF2 search for a saddle and its ends in our DFT code, with the learned potential PET-MAD choosing the steps, 2 runs (95 atoms): 332 to 1,162 s each on 16 vCPUs (AMD EPYC).", "rev-vdW-DF2 relaxation of a slab in our DFT code (88 atoms): 45 s on 16 vCPUs (AMD EPYC).", "rev-vdW-DF2 single point on a slab in our DFT code, with a search for lower electronic states, 3 runs (88 to 95 atoms): 29 to 456 s each on 16 vCPUs (AMD EPYC).", "r²SCAN+rVV10 single point on a slab in our DFT code, with a search for lower electronic states, 2 runs (88 to 95 atoms): 112 to 175 s each on 16 vCPUs (AMD EPYC).", "optB88-vdW single point on a slab in our DFT code, with a search for lower electronic states, 2 runs (88 to 95 atoms): 32 to 98 s each on 16 vCPUs (AMD EPYC).", "RPBE single point on a slab in our DFT code, with a search for lower electronic states, 2 runs (88 to 95 atoms): 34 to 66 s each on 16 vCPUs (AMD EPYC).", "searches for saddles and their ends with a learned potential, and not DFT (95 atoms): 24 s on one shared H100.", "rev-vdW-DF2 force constants of an adsorbate by finite differences in our DFT code, 2 runs (95 atoms): 524 to 1,032 s each on 16 vCPUs (AMD EPYC)."]}